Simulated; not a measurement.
{"material": "amorphous SiO₂/largely crystalline HfO₂ with an oxide layer of 50% Ga and 50% In", "family": "dipole layers between amorphous silica and largely crystalline hafnia", "design": {"dopant": "Ga", "codopant": "In", "share": 50}, "added_cations_1e14_per_cm2": {"Ga": 3.63, "In": 3.63}, "method": "Learned potentials made this structure. NEP89 quenched the two films, and PET-MAD relaxed them, and then, with every mass set to 25 u, melted the middle of the stack at 5000 K, held it at 3200 K for 4.5 ps, cooled it to 1400 K in 9 ps and then to 100 K, and relaxed it. r²SCAN at 500 eV (PAW, Γ point, dipole correction) then relaxed it for up to 12 steps, towards 0.12 eV/Å. Atoms tagged 0 stayed where the potentials put them, and those tagged 2 moved as one body. The undoped stacks' and crystalline oxides' values were calculated beforehand in the DFT code, with the same PAW files. A threshold shift is the vacuum step of a blank, which is the same stack with a layer of HfO₂, less this stack's.", "check_against_measurements": "This method missed its check: for six elements, differences between mean shifts were 0.32 V off, where 0.25 was allowed and predicting no change gives 0.44. That supports a large change's direction, and not its size. The other quantities are unchecked. No measured shift was compared for Ga. No measured shift was compared for In.", "limits": "There is no silicon channel, gate metal or fixed charge, and the layer was put at the interface by hand. The potentials have no explicit long-range electrostatics. PET-MAD's energies favour large dipoles more than r²SCAN's do, so it probably exaggerates differences between layers. The slab's free faces can set its gap. The melt's height is fixed by an assumed volume for each oxide, which the added thickness mostly repeats.", "note": "This is one small glass. Its step scatters from glass to glass by 0.6 to 1.2 V, depending on the layer, so only the mean of many is a prediction. A state's shares are as the DFT code divides it among the atoms, and another division would give other shares.", "zero_of_the_shifts": "The blank only adds HfO₂ to HfO₂, which should shift nothing, yet its vacuum step lies 0.26 ± 0.05 V from that of the stack with no layer, for an unknown cause. So the zero of these shifts is unsure by about that much, and those from the blank were mostly more negative than the measured ones. This layer's mean shift is negative from the blank and positive from the stack with no layer, so the calculation doesn't show which way it moves a threshold.", "threshold_shift_of_all_cells_V": {"mean": -0.091, "standard_error": 0.069, "cells": 128, "mean_from_the_stack_with_no_layer": 0.173}, "r2SCAN": {"vacuum_step_hafnia_less_silica_eV": -2.019, "slab_gap_eV": 3.445, "highest_filled_state_shares": {"O": 0.95, "Si": 0.03, "Hf": 0.0, "In": 0.01, "Ga": 0.01}, "lowest_empty_state_shares": {"O": 0.57, "Si": 0.05, "Hf": 0.06, "In": 0.25, "Ga": 0.07}, "threshold_shift_V": 0.602, "largest_force_left_eV_per_angstrom": 0.077, "dopants": {"Ga": {"effective_coordination_number": 4.31, "oxygen_bond_angstrom": 1.892, "share_of_its_oxygens_on_Si": 0.5, "share_of_its_oxygens_on_Hf": 0.5}, "In": {"effective_coordination_number": 4.01, "oxygen_bond_angstrom": 2.07, "share_of_its_oxygens_on_Si": 0.69, "share_of_its_oxygens_on_Hf": 0.19}}, "Si_O_Si_bridges": 37, "oxygens_on_one_Si": 22, "O_O_bonds": 0}, "structure_from_the_learned_potentials": {"cell_angstrom": [10.5, 10.5, 29.0], "elements": "O O O O O O Si O O O O O Si Si O O Si O O Si O O Si Si O O O Si O Si Si O O O O O Si O O O Si O O Si Si Si O Si Si Si Si Si O O Si Si O O O O O Si O O Si O O O O O O O Hf O Hf Hf O Hf Hf Hf O Hf O O O O O O O Hf Hf O Hf Hf O O O O Hf O O O Hf O O O O Hf O O O O O Hf O O O Hf Hf Hf O Hf O O O Hf Hf O O O O O O O O O O Hf Hf O O O Hf O In O Ga O O In In O O O O O O Ga In O O Ga Ga O", "tags": "11011101000011110100001111110101011001101010001011111001111110011000000121112121222212212121211121221121211211122111211112222122112212222121112211111111111111111111", "positions_angstrom": [[6.826, 3.643, 11.196], [3.49, 1.838, 15.217], [5.738, 10.232, 6.36], [7.94, 8.536, 12.595], [2.103, 9.97, 13.25], [4.97, 2.139, 9.943], [6.43, 6.566, 7.588], [1.547, 4.044, 16.119], [1.25, 0.537, 7.473], [0.655, 1.933, 5.352], [3.642, 8.702, 6.798], [6.142, 5.999, 9.11], [0.441, 2.79, 16.159], [5.154, 6.818, 10.118], [10.044, 1.367, 9.18], [5.905, 4.11, 15.211], [0.728, 7.141, 7.989], [2.313, 2.058, 9.374], [9.621, 7.134, 5.442], [8.644, 1.46, 8.327], [10.139, 5.967, 7.746], [3.02, 0.403, 5.68], [6.59, 0.151, 15.397], [10.364, 1.317, 13.487], [8.921, 8.414, 10.236], [6.909, 0.942, 11.169], [0.814, 7.407, 9.59], [1.89, 5.313, 14.966], [0.461, 9.756, 5.247], [7.692, 7.78, 11.148], [0.999, 1.764, 8.509], [3.192, 5.444, 13.936], [2.16, 6.698, 7.336], [4.702, 5.811, 11.314], [7.75, 5.529, 15.954], [4.944, 6.432, 6.874], [1.363, 0.512, 5.856], [7.566, 2.414, 9.081], [0.889, 1.473, 12.231], [7.773, 0.113, 8.101], [3.688, 1.198, 9.618], [8.379, 9.39, 5.93], [7.851, 6.194, 11.272], [7.14, 9.61, 6.988], [4.124, 10.233, 6.737], [3.674, 7.267, 7.509], [3.813, 7.736, 12.61], [10.28, 2.947, 6.337], [3.465, 6.175, 12.381], [0.018, 8.323, 10.654], [1.812, 0.115, 11.826], [6.559, 2.277, 10.348], [0.542, 5.283, 14.125], [0.056, 8.493, 7.393], [9.87, 8.713, 5.941], [6.196, 5.751, 15.364], [0.599, 1.721, 14.908], [0.794, 9.714, 10.888], [7.938, 4.671, 13.327], [10.485, 7.537, 12.118], [8.928, 2.106, 13.459], [9.252, 5.818, 6.39], [8.962, 2.128, 6.875], [6.147, 8.04, 10.687], [8.002, 4.636, 11.706], [9.746, 4.379, 5.746], [3.961, 7.389, 9.104], [6.796, 8.162, 7.651], [7.65, 5.815, 6.795], [4.055, 0.388, 8.231], [0.745, 3.134, 7.653], [3.184, 0.356, 10.943], [5.192, 6.637, 22.223], [7.268, 4.45, 18.552], [5.317, 5.434, 18.512], [8.571, 5.824, 17.795], [5.192, 2.753, 23.696], [6.832, 8.198, 19.67], [3.442, 4.049, 23.326], [7.925, 3.419, 14.784], [1.692, 2.753, 23.698], [6.944, 9.3, 23.324], [10.442, 0.27, 21.938], [6.942, 2.799, 21.742], [8.042, 10.181, 15.796], [5.195, 8.005, 23.694], [5.192, 10.445, 23.748], [4.2, 3.783, 17.662], [3.44, 2.798, 21.741], [1.457, 5.641, 18.189], [3.442, 9.299, 23.324], [7.087, 9.77, 18.592], [6.94, 4.049, 23.326], [0.071, 2.849, 19.529], [4.08, 8.809, 17.843], [10.372, 7.016, 17.918], [3.442, 0.271, 21.934], [6.232, 1.934, 17.872], [8.69, 6.635, 22.224], [10.446, 8.05, 21.737], [1.612, 1.558, 20.026], [8.736, 2.058, 19.963], [10.443, 9.297, 23.325], [10.073, 4.588, 18.584], [3.444, 5.522, 21.937], [1.551, 6.802, 19.997], [5.212, 1.477, 20.114], [1.692, 6.635, 22.222], [0.579, 2.053, 17.632], [3.395, 6.394, 18.361], [5.096, 6.181, 16.491], [8.693, 8.004, 23.695], [8.692, 10.446, 23.753], [6.835, 2.765, 19.583], [9.436, 3.372, 16.067], [1.867, 9.324, 19.501], [10.443, 2.797, 21.744], [4.946, 2.485, 16.252], [0.018, 8.235, 19.603], [3.526, 2.79, 19.473], [10.031, 9.82, 18.55], [5.194, 1.386, 22.223], [3.444, 8.048, 21.739], [1.692, 5.195, 23.749], [5.192, 5.195, 23.75], [3.46, 8.08, 19.633], [1.692, 1.385, 22.226], [8.694, 2.754, 23.699], [5.053, 9.294, 20.079], [5.146, 4.02, 19.959], [8.689, 5.195, 23.752], [6.941, 5.521, 21.936], [5.236, 6.77, 20.093], [6.946, 8.05, 21.738], [1.692, 8.004, 23.693], [6.945, 0.273, 21.936], [1.693, 10.444, 23.751], [5.255, 0.06, 18.454], [10.441, 4.049, 23.328], [6.089, 9.904, 13.986], [8.71, 7.204, 20.024], [3.847, 8.621, 15.171], [8.694, 1.386, 22.227], [10.44, 5.521, 21.938], [9.856, 9.444, 16.525], [2.212, 5.754, 11.499], [5.048, 8.269, 13.823], [6.1, 6.802, 14.181], [9.494, 4.217, 11.254], [0.376, 5.376, 12.095], [7.706, 0.199, 12.784], [9.868, 7.912, 15.211], [1.911, 4.044, 19.358], [3.408, 1.179, 18.178], [5.303, 0.195, 16.36], [1.421, 10.048, 16.643], [6.912, 6.907, 18.13], [3.704, 7.471, 16.566], [2.786, 10.439, 15.116], [6.667, 1.761, 14.964], [2.124, 6.403, 16.196], [1.648, 0.328, 18.342], [9.608, 8.368, 13.542], [9.732, 10.282, 13.424]]}, "structure_after_r2SCAN": {"cell_angstrom": [10.5, 10.5, 29.0], "elements": "O O O O O O Si O O O O O Si Si O O Si O O Si O O Si Si O O O Si O Si Si O O O O O Si O O O Si O O Si Si Si O Si Si Si Si Si O O Si Si O O O O O Si O O Si O O O O O O O Hf O Hf Hf O Hf Hf Hf O Hf O O O O O O O Hf Hf O Hf Hf O O O O Hf O O O Hf O O O O Hf O O O O O Hf O O O Hf Hf Hf O Hf O O O Hf Hf O O O O O O O O O O Hf Hf O O O Hf O In O Ga O O In In O O O O O O Ga In O O Ga Ga O", "tags": "11011101000011110100001111110101011001101010001011111001111110011000000121112121222212212121211121221121211211122111211112222122112212222121112211111111111111111111", "positions_angstrom": [[6.839, 3.67, 11.146], [3.52, 1.853, 15.083], [5.738, 10.232, 6.36], [7.983, 8.51, 12.547], [2.133, 9.964, 13.202], [4.968, 2.182, 9.905], [6.43, 6.566, 7.588], [1.567, 4.01, 15.991], [1.25, 0.537, 7.473], [0.655, 1.933, 5.352], [3.642, 8.702, 6.798], [6.142, 5.999, 9.11], [0.459, 2.765, 16.03], [5.168, 6.831, 10.104], [10.043, 1.364, 9.177], [5.943, 4.103, 15.031], [0.728, 7.141, 7.989], [2.312, 2.048, 9.375], [9.621, 7.134, 5.442], [8.644, 1.46, 8.327], [10.139, 5.967, 7.746], [3.02, 0.403, 5.68], [6.6, 0.138, 15.246], [10.414, 1.292, 13.377], [8.959, 8.465, 10.202], [6.891, 0.962, 11.122], [0.829, 7.385, 9.582], [1.915, 5.269, 14.837], [0.461, 9.756, 5.247], [7.732, 7.789, 11.087], [0.999, 1.764, 8.509], [3.237, 5.399, 13.841], [2.16, 6.698, 7.336], [4.765, 5.796, 11.29], [7.769, 5.512, 15.83], [4.944, 6.432, 6.874], [1.363, 0.512, 5.856], [7.57, 2.435, 9.051], [0.953, 1.468, 12.141], [7.773, 0.113, 8.101], [3.705, 1.213, 9.599], [8.379, 9.39, 5.93], [7.922, 6.207, 11.15], [7.14, 9.61, 6.988], [4.124, 10.233, 6.737], [3.674, 7.267, 7.509], [3.778, 7.706, 12.512], [10.28, 2.947, 6.337], [3.486, 6.126, 12.298], [0.053, 8.337, 10.623], [1.873, 0.106, 11.772], [6.554, 2.304, 10.307], [0.576, 5.242, 13.983], [0.056, 8.493, 7.393], [9.87, 8.713, 5.941], [6.231, 5.738, 15.213], [0.635, 1.683, 14.805], [0.859, 9.712, 10.829], [8.066, 4.694, 13.2], [10.533, 7.524, 12.066], [8.983, 2.088, 13.336], [9.252, 5.818, 6.39], [8.962, 2.128, 6.875], [6.174, 8.047, 10.664], [8.056, 4.646, 11.572], [9.746, 4.379, 5.746], [3.961, 7.389, 9.104], [6.796, 8.162, 7.651], [7.65, 5.815, 6.795], [4.055, 0.388, 8.231], [0.745, 3.134, 7.653], [3.251, 0.35, 10.919], [5.204, 6.592, 22.069], [7.296, 4.442, 18.421], [5.34, 5.404, 18.366], [8.591, 5.826, 17.67], [5.204, 2.708, 23.542], [6.84, 8.176, 19.52], [3.454, 4.004, 23.172], [7.974, 3.41, 14.62], [1.704, 2.709, 23.545], [6.956, 9.256, 23.17], [10.454, 0.226, 21.784], [6.954, 2.755, 21.588], [8.048, 10.16, 15.658], [5.207, 7.961, 23.54], [5.204, 10.401, 23.594], [4.219, 3.758, 17.514], [3.452, 2.754, 21.587], [1.48, 5.6, 18.044], [3.454, 9.255, 23.17], [7.108, 9.759, 18.464], [6.952, 4.005, 23.172], [0.082, 2.829, 19.382], [4.132, 8.764, 17.7], [10.409, 6.989, 17.783], [3.454, 0.227, 21.78], [6.245, 1.925, 17.722], [8.702, 6.591, 22.07], [10.458, 8.005, 21.584], [1.623, 1.521, 19.879], [8.751, 2.039, 19.819], [10.455, 9.252, 23.171], [10.091, 4.559, 18.442], [3.456, 5.477, 21.783], [1.575, 6.761, 19.856], [5.235, 1.451, 19.96], [1.704, 6.591, 22.068], [0.584, 2.029, 17.499], [3.418, 6.357, 18.22], [5.127, 6.149, 16.343], [8.705, 7.96, 23.541], [8.704, 10.402, 23.599], [6.856, 2.744, 19.425], [9.46, 3.356, 15.925], [1.889, 9.277, 19.367], [10.455, 2.752, 21.59], [4.991, 2.496, 16.086], [0.043, 8.194, 19.456], [3.545, 2.756, 19.318], [10.06, 9.814, 18.449], [5.206, 1.342, 22.07], [3.456, 8.004, 21.585], [1.704, 5.15, 23.595], [5.204, 5.151, 23.597], [3.481, 8.043, 19.484], [1.704, 1.341, 22.072], [8.706, 2.71, 23.545], [5.062, 9.272, 19.936], [5.162, 3.993, 19.809], [8.701, 5.15, 23.598], [6.953, 5.477, 21.782], [5.253, 6.738, 19.945], [6.958, 8.005, 21.584], [1.704, 7.959, 23.539], [6.957, 0.229, 21.782], [1.705, 10.4, 23.598], [5.273, 0.032, 18.308], [10.453, 4.005, 23.174], [6.095, 9.884, 13.85], [8.724, 7.158, 19.864], [3.887, 8.597, 15.051], [8.706, 1.342, 22.073], [10.452, 5.477, 21.784], [9.871, 9.478, 16.416], [2.266, 5.657, 11.392], [5.057, 8.25, 13.678], [6.128, 6.794, 14.036], [9.528, 4.204, 11.073], [0.405, 5.351, 11.948], [7.755, 0.165, 12.674], [9.859, 7.898, 15.162], [1.931, 4.006, 19.221], [3.421, 1.134, 18.048], [5.312, 0.197, 16.211], [1.445, 10.027, 16.533], [6.925, 6.9, 17.977], [3.73, 7.428, 16.42], [2.851, 10.43, 15.048], [6.708, 1.744, 14.815], [2.146, 6.365, 16.064], [1.658, 0.294, 18.232], [9.654, 8.342, 13.483], [9.782, 10.261, 13.322]]}, "run_times": ["melt and quench of 2 cells with the learned potential PET-MAD, 64 runs (164 atoms): 2,065 to 4,685 s each on 4 vCPUs (AMD EPYC, Intel Xeon).", "r²SCAN relaxation, 128 runs (164 atoms): 97 to 764 s each on 16 vCPUs (AMD EPYC, Intel Xeon).", "HSE06 single point, 4 runs (164 atoms): 404 to 773 s each on 16 vCPUs (AMD EPYC, Intel Xeon)."]}